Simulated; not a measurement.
{"formula": "Cu5O4(PO4)2", "space_group": "P-1", "property": "magnetic ground state among collinear orders", "method": {"name": "r²SCAN", "program": "dft", "known_error": "On insulators without a U in our tests, it told rightly whether a magnet has a net moment or is an antiferromagnet in 124 of 135, missed measured ordered moments by 0.4 μB on average, and gave an order to 9 of 22 that really have none."}, "notes": ["The moments are spins alone, and a site's is that within a sphere whose radius is about 0.4 of its atom's shortest bond.", "A label such as Cu2 counts that element's sites, in the structure's order."], "caution": "Some of these results are doubtful; see the notes after them.", "values": {"magnetic_order": "antiferromagnetic", "kind_of_order_is_decided_in_this_method": true, "net_moment_μB_per_formula_unit": 0.0, "site_moments_μB": {"Cu2": [0.98, -0.98], "Cu3": [0.6, -0.6], "O1": [0.12, -0.12], "O2": [0.19, -0.19], "O3": [0.03, -0.03], "O4": [0.1, -0.1], "O5": [0.08, -0.08]}, "list_of_orders": [{"order": "the ground state's order (spins opposed in all of the Cu2–Cu3 pairs at 4.38 Å, none of the Cu2–Cu2 pairs at 4.50 Å and none of the Cu2–Cu3 pairs at 5.57 Å)", "energy_meV_per_magnetic_atom": -26}, {"order": "spins opposed in none of the Cu2–Cu3 pairs at 4.38 Å, all of the Cu2–Cu2 pairs at 4.50 Å and all of the Cu2–Cu3 pairs at 5.57 Å", "energy_meV_per_magnetic_atom": -24}, {"order": "spins opposed in all of the Cu2–Cu3 pairs at 4.38 Å, none of the Cu2–Cu2 pairs at 4.50 Å and all of the Cu2–Cu3 pairs at 5.57 Å", "energy_meV_per_magnetic_atom": -22}, {"order": "parallel spins", "energy_meV_per_magnetic_atom": 0}]}, "structure": {"cell": {"a": 4.507, "b": 5.835, "c": 8.142, "alpha": 75.48, "beta": 85.38, "gamma": 85.49}, "sites": [["Cu", "1a", 0, 0, 0], ["Cu", "1b", 0, 0, 0.5], ["Cu", "1c", 0, 0.5, 0], ["Cu", "2i", 0.0575, 0.5439, 0.3287], ["P", "2i", 0.4948, 0.1676, 0.2329], ["O", "2i", 0.1193, 0.2843, 0.8652], ["O", "2i", 0.1569, 0.3173, 0.5198], ["O", "2i", 0.3007, 0.41, 0.1778], ["O", "2i", 0.2761, 0.9737, 0.3005], ["O", "2i", 0.289, 0.7978, 0.6429], ["O", "2i", 0.3436, 0.8475, 0.9374]], "relaxed_in": "r²SCAN", "starting_structure": "a calculated one from the Alexandria database"}, "ground_state": {"method": "r²SCAN", "program": "dft", "energy_above_hull_meV_per_atom": 92}, "notes_on_the_results": {"notes": ["By their coarse meshes of k-points, the list's energies can be several meV off.", "Spins are opposed in all of the Cu2–Cu3 pairs at 4.37 Å and in none of the Cu2–Cu2 pairs at 4.51 Å. The spins form alternating (0 1 −1) layers, 4.1 Å apart.", "This is the lowest state found from 13 collinear starts. The list's distances and energies, per magnetic atom, are from rougher runs with fewer k-points, on the structure relaxed from parallel spins. With the two compared states relaxed and with the full k-points, this state lies 27 meV per magnetic atom below parallel spins. The list leaves out further states, from −21 up. The atoms that count as magnetic here are 2/5 of the Cu.", "Without a U, the gap in r²SCAN of a compound with moments on an open d shell can be several times too narrow."]}}